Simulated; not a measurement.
{"formula": "Fr3KH4", "space_group": "Cmmm", "property": "electric field gradients and quadrupole couplings", "method": {"name": "r²SCAN+rVV10", "program": "dft", "known_error": "In our tests on 74 crystals, 83 quadrupole couplings of various elements lay typically 10% from the measured ones, and within 25% four times in five, though small ones can be far off."}, "notes": ["The gradients are for atoms at rest. Vzz is the tensor's principal value of largest size. A coupling is the size of eQVzz/h, for the isotope's tabulated quadrupole moment Q (Stone, IAEA, INDC(NDS)-0833, 2021). A site's number counts its element's sites in the structure's order.", "We haven't compared a gradient at Fr1 and Fr2 with measurement, so the known error doesn't cover it.", "Our tests had no ²H.", "The values leave out spin–orbit coupling.", "The remaining notes are on the crystal's structure and ground state.", "Nearly all the compounds of Fr from which the hull is built are copies of like elements' compounds, so a missing competing phase is likelier than usual.", "The gap in r²SCAN+rVV10 is typically 20 to 30% too narrow, by our tests."], "caution": "Some of these results are doubtful; see the notes after them.", "structure": {"cell": {"a": 8.86, "b": 12.485, "c": 4.394}, "sites": [["Fr", "2a", 0, 0, 0], ["Fr", "4f", 0.25, 0.25, 0.5], ["K", "2b", 0.5, 0, 0], ["H", "4h", 0.2702, 0, 0.5], ["H", "4i", 0, 0.263, 0]], "relaxed_in": "r²SCAN+rVV10", "starting_structure": "a guess, made by putting other elements into another crystal's structure, with its cell estimated from like compounds, by learned potentials and a fit to DFT's volumes"}, "values": {"sites": {"Fr1": {"Vzz_1e21_V_per_m2": -10.0, "asymmetry": 0.54}, "Fr2": {"Vzz_1e21_V_per_m2": -14.5, "asymmetry": 0.83}, "K": {"Vzz_1e21_V_per_m2": 0.69, "asymmetry": 0.5, "Vzz_axis": "along a", "isotope": "39K", "quadrupole_coupling_size_MHz": 1.0, "highest_NQR_line_MHz": 0.522}, "H1": {"Vzz_1e21_V_per_m2": 0.021, "asymmetry": 0.04, "isotope": "2H", "quadrupole_coupling_size_MHz": 0.0014, "highest_NQR_line_MHz": 0.0011}, "H2": {"Vzz_1e21_V_per_m2": -0.02, "asymmetry": 0.12, "isotope": "2H", "quadrupole_coupling_size_MHz": 0.0014, "highest_NQR_line_MHz": 0.0011}}}, "ground_state": {"method": "r²SCAN+rVV10", "program": "dft", "energy_above_hull_meV_per_atom": 25, "magnetic_order": "none"}, "notes_on_the_results": {"notes": ["Where the asymmetry is near 1, Vzz's sign and axis say little."]}, "run_times": {"this_property": ["r²SCAN+rVV10 single point with electric field gradients (8 atoms, 144 k-points): 24 s on 4 vCPUs (Intel Xeon)."]}}